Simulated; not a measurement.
{"formula": "BaMgSiO4", "space_group": "P6_3", "property": "band gap", "method": {"name": "HSE06, without phonons or spin–orbit coupling, but for the values that name the coupling", "program": "dft"}, "values": {"band_gap_eV": 5.9, "gap_type": "direct", "valence_top_at": "Γ", "conduction_bottom_at": "Γ", "least_direct_gap_eV": 5.9, "band_gap_with_spin_orbit_eV": 5.9}, "structure": {"cell": {"a": 9.128, "c": 8.757}, "sites": [["Ba", "2a", 0, 0, 0], ["Ba", "2b", "1/3", "2/3", 0.0172], ["Ba", "2b", "1/3", "2/3", 0.5247], ["Mg", "6c", 0.0124, 0.3317, 0.2132], ["Si", "6c", 0.0116, 0.3398, 0.8179], ["O", "6c", 0.0619, 0.3498, 0.9982], ["O", "6c", 0.0908, 0.236, 0.7326], ["O", "6c", 0.0939, 0.5343, 0.7568], ["O", "6c", 0.194, 0.7632, 0.3005]], "relaxed_in": "r²SCAN", "starting_structure": "a calculated one from the Materials Project"}, "ground_state": {"method": "r²SCAN", "program": "dft", "energy_above_hull_meV_per_atom": 22, "band_gap_eV": 4.85, "magnetic_order": "none"}, "notes_on_the_results": {"notes": ["The valence bands are as high at M, to within 0.01 eV.", "Spin–orbit coupling doesn't change the gap in r²SCAN on this structure, and so is taken not to change HSE06's."], "on_the_method": {"known_error": "In our tests on crystals other than halides to which it gave 4 to 6 eV, HSE06 missed 14 measured band gaps by 0.4 eV on average, nearly always too narrow, and 28 edges of absorption by as much, either way."}}, "run_times": {"this_property": ["HSE06 single point with band energies (42 atoms, 12 k-points, bands at 4 k-points): 72 s on 16 vCPUs (AMD EPYC).", "r²SCAN+SOC single point with band energies (42 atoms, 3×3×3 k-mesh, with a search for the band edges over many further k-points): 2.5 min on 16 vCPUs (AMD EPYC).", "Together these used 59 vCPU-minutes.", "Of these, the runs added for a study of the band edges with spin–orbit coupling (methods run: r²SCAN+SOC) used 40 vCPU-minutes.", "A calculation may also rest on runs that weren't added for it."]}}